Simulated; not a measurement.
{"series": "Scattering at Ru(11-20), under a thin layer or a sheet", "what_changes": "the layer", "about": "These values are gathered from the members' own records, and the series may have further members that aren't given here. A pair of members is compared in the methods that have both. The methods disagree on it if two put it in opposite orders, each by more than any stated margin, and it's otherwise too close to tell if one is within that margin. Signs are counted likewise. A percentage is null where the mean size is within the margin. Agreement between methods doesn't show that they're right.", "quantities": [{"quantity": "drift_lost", "methods_and_checks": ["Plane-wave PAW DFT in the DFT code gave the probabilities with which the face reflects each Bloch state at the Fermi level of a half-infinite crystal into each other one. Boltzmann's equation then gave what that costs a current along the face, with the crystal's own band velocities and one mean free path for all states. Nothing is fitted. Structures were relaxed in r²SCAN (with rVV10 under a sheet), in cells about 1 nm wide, but for steps and ordered layers. A learned potential first relaxed any defects and roughness, and annealed or melted any cover that was laid at random, which may have ordered. All methods share those structures. Faces and their endings were chosen by their geometry, and not by their energies. drift_lost is 0 for a face that keeps every electron's velocity along it, and 1 for a diffuse one, and it passes 1 where electrons are turned back. One minus it is the specularity that gives a thick film the same resistivity under Fuchs' boundary condition on this crystal's own Fermi surface. That isn't the one that the free-electron formula would fit, nor the share that keeps its wavevector. The added resistivity times the thickness is for one such face on a film that is much thicker than the mean free path, and doesn't depend on that path. Both are means over the current's directions in the face, unless one is named. A point defect's cross-section is the rise in drift_lost over the flat bare face's, times the area for each defect. The atoms are frozen. Left out are roughness on scales beyond the cell, any conduction by surface states or by a covering layer itself, collisions while an electron lingers at the face, and a thin film's own quantised bands. This method missed its lab check. The main method differed from 14 measured rises in resistivity of thin single-crystal films, of 6 elemental metals, by a factor of 1.8 on average (all too low), with a guessed roughness or cover and the other face diffuse. In the one magnet it was over fourfold too low. It differed from 12 measured effects of covering or roughening a face by a factor of 2.0 on average, and on differences between one metal's covers did hardly better than predicting none. Nearly all of those measurements are from one laboratory. No compound has a firm check. Earlier calculations of scattering at faces missed too. For adsorbates in eight small cells, a cutoff of 570 eV, a thicker slab and a denser self-consistent mesh each moved drift_lost by at most 1.5%, four times the summed k-points by at most 3% (but one bare face's by 7%), and a deeper and finer relaxation by at most 6%. Cells 1.5 times as wide moved it by at most 3% for four rough faces and by +13% for an oxidised one, and raised four lone adsorbates' cross-sections by 0 to 23%. A smearing of 0.2 eV can itself change a face's reflections. Quantum wave packets, in tight-binding models fitted to DFT, were run on wide unrelaxed films 4 to 10 nm thick, with a lifetime of 15 fs. Their rise over the bulk's resistivity was the following multiple of this model's for the same finite film: 1.07 to 1.4 for rough Cu(111) and Cu(100), 1.4 to 1.6 for rough Rh(111), 1.6 to 2.4 for rough Mo(100), 0.8 to 0.9 for flat Cu(111), 1.2 to 1.3 for flat Rh(111), and 1.6 to 1.9 for flat Mo(100). On flat Cu(100) they gave a rise of 2 to 4%, where this model gives under 0.5%."], "members": [{"member": "flat and bare", "r²SCAN": 0.628, "PBEsol": 0.617, "LAK": 0.645}, {"member": "a thin quenched layer of Al2O3", "r²SCAN": 0.807, "PBEsol": 0.806, "LAK": 0.805}, {"member": "a thin quenched layer of Co"}, {"member": "a thin quenched layer of RuO2", "r²SCAN": 0.771, "PBEsol": 0.764, "LAK": 0.773}, {"member": "a thin quenched layer of Si3N4"}, {"member": "a thin quenched layer of SiC", "r²SCAN": 0.843, "PBEsol": 0.842, "LAK": 0.842}, {"member": "a thin quenched layer of SiO2", "note": "Its two samples' drift_lost differs by 0.06.", "r²SCAN": 0.823, "PBEsol": 0.815, "LAK": 0.826}, {"member": "a thin quenched layer of SiO2 with about 4 more O atoms on each nm²", "note": "Its two samples' drift_lost differs by 0.06.", "r²SCAN": 0.831, "PBEsol": 0.824, "LAK": 0.832}, {"member": "a thin quenched layer of SiOCH", "note": "Of the 58 atoms that were laid on each sample, only 46 and 47 stayed.", "r²SCAN": 0.804, "PBEsol": 0.797, "LAK": 0.805}, {"member": "a thin quenched layer of Ta", "note": "So thin a metal can crystallise as it cools, and its scattering then hangs on how its count of atoms fits the cell. Here each sample formed planes, of 8+8+5 atoms.", "r²SCAN": 0.521, "PBEsol": 0.525, "LAK": 0.518}, {"member": "a thin quenched layer of TaN", "note": "Sample 1 of the layer is at least partly crystalline: in its most ordered slice of 16 heavy atoms, the strongest Bragg peak off the normal is 0.88 of the way from that of random places to a lattice's. Its two samples' drift_lost differs by 0.13.", "r²SCAN": 0.721, "PBEsol": 0.723, "LAK": 0.717}, {"member": "a thin quenched layer of TiN", "note": "So thin a layer of TiN can crystallise as it cools, and its scattering then hangs on how its count of atoms fits the cell. Here each sample formed planes, of 15+16+5 or 14+12+10 atoms. Sample 1 of the layer is at least partly crystalline: in its most ordered slice of 16 heavy atoms, the strongest Bragg peak off the normal is 0.92 of the way from that of random places to a lattice's. Its two samples' drift_lost differs by 0.08.", "r²SCAN": 0.685, "PBEsol": 0.688, "LAK": 0.685}]}]}